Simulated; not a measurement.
{"series": "Responses to fields and strains: GaN with n Zn on cation sites and n Zr on cation sites, in a cell of 48 formula units, as a film at +2% strain", "what_changes": "the number n", "about": "These values are gathered from the members' own records, and the series may have further members that aren't given here. A pair of members is compared in the methods that have both. The methods disagree on it if two put it in opposite orders, each by more than any stated margin, and it's otherwise too close to tell if one is within that margin. Signs are counted likewise. A percentage is null where the mean size is within the margin. Agreement between methods doesn't show that they're right.", "quantities": [{"quantity": "the wurtzite phase's static permittivity along c", "methods_and_checks": ["DFT, for one domain at 0 K, from structures that the learned potential PET-MAD proposed. Each functional has its own relaxations. Against measurements, the static permittivity of stress-free cells in r²SCAN+rVV10 had errors of +0 to +1% (2 values) in GaN."], "members": [{"member": "n = 0 (Ga48N48)", "r²SCAN+rVV10": 10.78, "r²SCAN": 10.85, "PBEsol": 11.48, "LDA": 10.97}, {"member": "n = 4 (Ga40Zn4Zr4N48)", "r²SCAN+rVV10": 13.71, "r²SCAN": 13.85, "PBEsol": 14.77, "LDA": 14.17}, {"member": "n = 8 (Ga32Zn8Zr8N48)", "r²SCAN+rVV10": 16.46, "r²SCAN": 16.53, "PBEsol": 17.99, "LDA": 17.49}], "agreement": {"margin": 0.05, "all methods": {"on_each_member's_sign": {"agree": 3, "disagree": 0}, "on_each_pair's_order": {"agree": 3, "disagree": 0}}, "r²SCAN against r²SCAN+rVV10": {"on_each_member's_sign": {"agree": 3, "disagree": 0}, "on_each_pair's_order": {"agree": 3, "disagree": 0}, "mean_difference": 0.0933, "mean_absolute_difference_as_percent_of_the_mean_size": 0.7, "mean_absolute_difference_in_changes_between_members_as_percent_of_their_mean_size": 1.2}, "PBEsol against r²SCAN+rVV10": {"on_each_member's_sign": {"agree": 3, "disagree": 0}, "on_each_pair's_order": {"agree": 3, "disagree": 0}, "mean_difference": 1.1, "mean_absolute_difference_as_percent_of_the_mean_size": 8.0, "mean_absolute_difference_in_changes_between_members_as_percent_of_their_mean_size": 14.6}, "LDA against r²SCAN+rVV10": {"on_each_member's_sign": {"agree": 3, "disagree": 0}, "on_each_pair's_order": {"agree": 3, "disagree": 0}, "mean_difference": 0.56, "mean_absolute_difference_as_percent_of_the_mean_size": 4.1, "mean_absolute_difference_in_changes_between_members_as_percent_of_their_mean_size": 14.8}}}, {"quantity": "the wurtzite phase's e33, in C/m²", "methods_and_checks": ["DFT, for one domain at 0 K, from structures that the learned potential PET-MAD proposed. Each functional has its own relaxations. This quantity wasn't checked against measurements in GaN."], "members": [{"member": "n = 0 (Ga48N48)", "r²SCAN+rVV10": 1.02, "r²SCAN": 0.96, "PBEsol": 0.97, "LDA": 1.03}, {"member": "n = 4 (Ga40Zn4Zr4N48)", "r²SCAN+rVV10": 1.5, "r²SCAN": 1.42, "PBEsol": 1.5, "LDA": 1.57}, {"member": "n = 8 (Ga32Zn8Zr8N48)", "r²SCAN+rVV10": 2.26, "r²SCAN": 2.16, "PBEsol": 2.33, "LDA": 2.44}], "agreement": {"margin": 0.015, "all methods": {"on_each_member's_sign": {"agree": 3, "disagree": 0}, "on_each_pair's_order": {"agree": 3, "disagree": 0}}, "r²SCAN against r²SCAN+rVV10": {"on_each_member's_sign": {"agree": 3, "disagree": 0}, "on_each_pair's_order": {"agree": 3, "disagree": 0}, "mean_difference": -0.08, "mean_absolute_difference_as_percent_of_the_mean_size": 5.0, "mean_absolute_difference_in_changes_between_members_as_percent_of_their_mean_size": 3.2}, "PBEsol against r²SCAN+rVV10": {"on_each_member's_sign": {"agree": 3, "disagree": 0}, "on_each_pair's_order": {"agree": 3, "disagree": 0}, "mean_difference": 0.00667, "mean_absolute_difference_as_percent_of_the_mean_size": 2.5, "mean_absolute_difference_in_changes_between_members_as_percent_of_their_mean_size": 9.7}, "LDA against r²SCAN+rVV10": {"on_each_member's_sign": {"agree": 3, "disagree": 0}, "on_each_pair's_order": {"agree": 3, "disagree": 0}, "mean_difference": 0.0867, "mean_absolute_difference_as_percent_of_the_mean_size": 5.4, "mean_absolute_difference_in_changes_between_members_as_percent_of_their_mean_size": 13.7}}}, {"quantity": "the wurtzite phase's d33 with its plane clamped, in pm/V", "methods_and_checks": ["DFT, for one domain at 0 K, from structures that the learned potential PET-MAD proposed. Each functional has its own relaxations. This quantity wasn't checked against measurements in GaN."], "members": [{"member": "n = 0 (Ga48N48)", "r²SCAN+rVV10": 2.81, "r²SCAN": 2.67, "PBEsol": 2.85, "LDA": 2.82}, {"member": "n = 4 (Ga40Zn4Zr4N48)", "r²SCAN+rVV10": 5.01, "r²SCAN": 4.8, "PBEsol": 5.32, "LDA": 5.2}, {"member": "n = 8 (Ga32Zn8Zr8N48)", "r²SCAN+rVV10": 9.61, "r²SCAN": 9.24, "PBEsol": 10.67, "LDA": 10.41}], "agreement": {"margin": 0.05, "all methods": {"on_each_member's_sign": {"agree": 3, "disagree": 0}, "on_each_pair's_order": {"agree": 3, "disagree": 0}}, "r²SCAN against r²SCAN+rVV10": {"on_each_member's_sign": {"agree": 3, "disagree": 0}, "on_each_pair's_order": {"agree": 3, "disagree": 0}, "mean_difference": -0.24, "mean_absolute_difference_as_percent_of_the_mean_size": 4.1, "mean_absolute_difference_in_changes_between_members_as_percent_of_their_mean_size": 3.4}, "PBEsol against r²SCAN+rVV10": {"on_each_member's_sign": {"agree": 3, "disagree": 0}, "on_each_pair's_order": {"agree": 3, "disagree": 0}, "mean_difference": 0.47, "mean_absolute_difference_as_percent_of_the_mean_size": 8.1, "mean_absolute_difference_in_changes_between_members_as_percent_of_their_mean_size": 15.0}, "LDA against r²SCAN+rVV10": {"on_each_member's_sign": {"agree": 3, "disagree": 0}, "on_each_pair's_order": {"agree": 3, "disagree": 0}, "mean_difference": 0.333, "mean_absolute_difference_as_percent_of_the_mean_size": 5.7, "mean_absolute_difference_in_changes_between_members_as_percent_of_their_mean_size": 11.6}}}, {"quantity": "the wurtzite phase's thickness coupling kt², in %", "methods_and_checks": ["DFT, for one domain at 0 K, from structures that the learned potential PET-MAD proposed. Each functional has its own relaxations. This quantity wasn't checked against measurements in GaN."], "members": [{"member": "n = 0 (Ga48N48)", "r²SCAN+rVV10": 2.9, "r²SCAN": 2.6, "PBEsol": 2.7, "LDA": 2.9}, {"member": "n = 4 (Ga40Zn4Zr4N48)", "r²SCAN+rVV10": 5.8, "r²SCAN": 5.3, "PBEsol": 5.7, "LDA": 6.1}, {"member": "n = 8 (Ga32Zn8Zr8N48)", "r²SCAN+rVV10": 12.9, "r²SCAN": 12.0, "PBEsol": 13.5, "LDA": 14.1}], "agreement": {"margin": 0.15, "all methods": {"on_each_member's_sign": {"agree": 3, "disagree": 0}, "on_each_pair's_order": {"agree": 3, "disagree": 0}}, "r²SCAN against r²SCAN+rVV10": {"on_each_member's_sign": {"agree": 3, "disagree": 0}, "on_each_pair's_order": {"agree": 3, "disagree": 0}, "mean_difference": -0.567, "mean_absolute_difference_as_percent_of_the_mean_size": 7.9, "mean_absolute_difference_in_changes_between_members_as_percent_of_their_mean_size": 6.0}, "PBEsol against r²SCAN+rVV10": {"on_each_member's_sign": {"agree": 3, "disagree": 0}, "on_each_pair's_order": {"agree": 3, "disagree": 0}, "mean_difference": 0.1, "mean_absolute_difference_as_percent_of_the_mean_size": 4.2, "mean_absolute_difference_in_changes_between_members_as_percent_of_their_mean_size": 8.0}, "LDA against r²SCAN+rVV10": {"on_each_member's_sign": {"agree": 3, "disagree": 0}, "on_each_pair's_order": {"agree": 3, "disagree": 0}, "mean_difference": 0.5, "mean_absolute_difference_as_percent_of_the_mean_size": 6.9, "mean_absolute_difference_in_changes_between_members_as_percent_of_their_mean_size": 12.0}}}, {"quantity": "the wurtzite phase's C33, in GPa", "methods_and_checks": ["DFT, for one domain at 0 K, from structures that the learned potential PET-MAD proposed. Each functional has its own relaxations. Against measurements, the stiffness of stress-free cells in r²SCAN+rVV10 had errors of −2 to +5% (5 values) in GaN."], "members": [{"member": "n = 0 (Ga48N48)", "r²SCAN+rVV10": 362.0, "r²SCAN": 359.0, "PBEsol": 343.0, "LDA": 367.0}, {"member": "n = 4 (Ga40Zn4Zr4N48)", "r²SCAN+rVV10": 299.0, "r²SCAN": 296.0, "PBEsol": 282.0, "LDA": 302.0}, {"member": "n = 8 (Ga32Zn8Zr8N48)", "r²SCAN+rVV10": 235.0, "r²SCAN": 233.0, "PBEsol": 219.0, "LDA": 234.0}], "agreement": {"margin": 1.5, "all methods": {"on_each_member's_sign": {"agree": 3, "disagree": 0}, "on_each_pair's_order": {"agree": 3, "disagree": 0}}, "r²SCAN against r²SCAN+rVV10": {"on_each_member's_sign": {"agree": 3, "disagree": 0}, "on_each_pair's_order": {"agree": 3, "disagree": 0}, "mean_difference": -2.67, "mean_absolute_difference_as_percent_of_the_mean_size": 0.9, "mean_absolute_difference_in_changes_between_members_as_percent_of_their_mean_size": 0.8}, "PBEsol against r²SCAN+rVV10": {"on_each_member's_sign": {"agree": 3, "disagree": 0}, "on_each_pair's_order": {"agree": 3, "disagree": 0}, "mean_difference": -17.3, "mean_absolute_difference_as_percent_of_the_mean_size": 5.8, "mean_absolute_difference_in_changes_between_members_as_percent_of_their_mean_size": 2.4}, "LDA against r²SCAN+rVV10": {"on_each_member's_sign": {"agree": 3, "disagree": 0}, "on_each_pair's_order": {"agree": 3, "disagree": 0}, "mean_difference": 2.33, "mean_absolute_difference_as_percent_of_the_mean_size": 1.0, "mean_absolute_difference_in_changes_between_members_as_percent_of_their_mean_size": 4.7}}}]}